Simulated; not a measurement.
{"property": "core-level binding energies and their shifts (XPS)", "surface": "hydroxylated monoclinic ZrO₂(-111), with 4.5 bridging OH per nm²", "species": "Zr(NEtMe)4 (tetrakis(ethylmethylamido)zirconium), adsorbed whole. Its Zr is bonded to 2 O of the surface; 2 of its N are each bonded to 1 Zr of the surface. It accepts 1 hydrogen bond. Within the slab 1 Zr–O bond opened.", "structure_from": "r²SCAN+rVV10 in our DFT code relaxed it, after a search with a learned potential. It's the lowest structure found in which the adsorbate stays whole, and its reactions, which may lead lower, weren't searched for. In that functional it lies at -2.27 eV from the clean slab and the free adsorbate.", "series": ["Core levels after adsorption of compounds of Zr on hydroxylated monoclinic ZrO₂(-111), with 4.5 bridging OH per nm², changing the ligands", "Core levels after adsorption of Zr(NEtMe)4 on hydroxylated crystalline oxides, changing the oxide", "Core levels after adsorption of Zr(NEtMe)4 on monoclinic ZrO₂(-111), changing how the surface is ended"], "slab": "The slab was cut from the bulk crystal, with 3 trilayers, of which the lowest is held. Water was split on it, at places that were sought with the learned potential PET-MAD and ranked in r²SCAN+rVV10. Its back has the same ending, which is held too. Here its cell has 44 H, 78 O, 37 Zr, 12 C and 4 N in all, on 1.33 nm², which makes 0.75 of the added species per nm². Every OH bridges two Zr, whereas half of those on the like face of HfO₂ are terminal, so the two differ in their sites as well as their cation.", "definition": "A binding energy is the energy that takes one electron out of that atom's core shell, with the other electrons relaxed and the nuclei held, as in the main line of an X-ray photoelectron spectrum (XPS). It counts from the clean face's vacuum level, with the substrate's own lines held where they are on the clean face, as spectra are aligned in practice. A measured spectrum counts from the sample's Fermi level, and so lies several eV lower, so it's the distances between the lines here, the substrate's included, that compare with one. A shift is this line less the other, so that a positive one is a higher binding energy. Its initial-state part is the change in the depth of the shell's Kohn–Sham level without a hole, and its final-state part is the rest, which is negative where the hole is better screened. Satellites, multiplets and vibrations are left out.", "method": "Plane-wave PAW DFT in VASP 6.6.1, in r²SCAN, HSE06 and PBEsol, all on that one structure, with a cutoff of 450 eV, real-space projectors, Gaussian smearing of 0.05 eV, the Γ point, and the Coulomb kernel cut off across the vacuum. The PAW files are H, O, Zr_sv, C and N_GW. Each energy is the difference of two self-consistent total energies, with and without the hole (ΔSCF). The hole is spherical and has no spin, and the rest of the core is frozen. The runs have no spin. The electron leaves the slab. Our own classical correction turns the thin slab, with a hole in every cell, into a thick solid with one hole. It treats the hole as a charge in a layered dielectric (after Komsa and Pasquarello, Phys. Rev. Lett. 110, 095505, 2013), whose permittivity is the slab's own answer to a field in r²SCAN. With a hole the bands' fillings are held, with few or no empty bands, so VASP's warnings of too few bands and of their order are expected. The energy is minimised until a step gains under 3 meV, or for at most 16 steps (twice, if those still gain over 30), in PBEsol from the ground state's orbitals, and then in each other functional from the last one's. That aims at the state which grows out of the ground state, though where the hole pulls an empty level down, electrons can drift into it. Charges are Bader's, from critic2, and count the hole's own. They're only a rough guide to a shift, since a hole makes its atom's basin swell, and the border between two atoms of one element moves easily. So a species' gain of Bader electrons overstates what the hole draws from the slab, most of all where its atom is bonded to the surface. A bond here is a distance within about 0.4 Å of the sum of two covalent radii.", "scale": "The calculation gives only differences, so each functional is made to match one measured line of each element, which no shift depends on: Zr 3d5/2 at 178.8 eV from the Fermi level in zirconium (as given by the X-Ray Data Booklet), with HSE06 made to match r²SCAN on ZrCl4 gas instead; N 1s at 405.52 eV in NH3 gas (as given by Jana and Herbert, 2023); C 1s at 290.84 eV in CH4 gas (as given by Wang and Chong, 2025); O 1s at 539.9 eV in H2O gas (as given by Ozaki et al., 2016). ", "known_errors": "Our lab check was on OH, water and small molecules on oxides, half of them on TiO₂. r²SCAN missed 14 measured shifts between two lines of one element in one sample by 0.30 eV on average, or 11% of their mean size (HSE06 by 0.31 eV and PBEsol by 0.29 eV), and by 1.1 at most, and had the right sign in 14 of the 14 of 0.2 eV or more. It missed 4 distances between lines of unlike elements by 0.34 eV on average, or 0.16% (HSE06 by 0.26 eV and PBEsol by 0.53 eV), and by 0.5 at most. That met our own marks. It had no case like this one, with such a species on this sort of substrate, so these values' errors may be larger. A transition metal's own line in a compound is less sure: r²SCAN missed 6 measured shifts of Ti, Cr, Fe and Co between gases by 0.45 eV on average, or 18% (HSE06 by 0.30 eV). The scale of Zr is set in a metallic crystal, and carries over to other materials less well. On such scales r²SCAN's binding energies of gases were off from measurements by -0.1 to +0.1 eV for Sn, -1.2 to -0.3 eV for Ti, -1.1 to -0.3 eV for Cr, +0.3 to +0.4 eV for Fe and +0.2 to +0.9 eV for Co (at most 0.3%), and no other element was tested. A distance between such a line and another element's has that error too, and shifts between like compounds should be surer. On the molecules by which we chose the PAW files, r²SCAN's shifts differed on average from those of all-electron PySCF, whose whole core relaxes, by 0.05 eV for Zr (2%; 4 molecules; 0.05 eV in the final-state part alone), 0.04 eV for N (1%; 8 molecules; 0.02 eV in the final-state part alone), 0.05 eV for C (1%; 10 molecules; 0.03 eV in the final-state part alone) and 0.03 eV for O (2%; 8 molecules; 0.05 eV in the final-state part alone). In tests on a few insulators and semiconductors, a line moved by 0.03 eV on average and 0.16 at most with the holes twice as far apart, at the same coverage (21 holes, in PBEsol); by 0.03 eV on average and 0.10 at most with a thicker slab (9 holes, in PBEsol); by 0.01 eV on average and 0.08 at most with a finer k-mesh (15 holes, in PBEsol); by 0.03 eV on average and 0.13 at most with a cutoff of 600 eV and exact projectors (9 holes, in r²SCAN). Between our thin slabs of one compound, the distance of the substrate's own lines from each other varies by up to about 0.4 eV (0.7 in SrTiO₃). No shift of a surface species from a free molecule was checked against measurements, and such a one also has the error of the face's vacuum level. The lines are for this coverage, and include the field of the species in the other cells. In three PBEsol tests outside metals, a quarter of the coverage moved a line by 0.14 to 0.37 eV, or 14 to 27% of the species' change to the vacuum level. A line also depends on its structure: bonds 0.02 Å shorter moved one molecule's Hf 4f by 0.22 eV.", "substrate": {"about": "Its own lines are of a hole on one atom near the clean slab's middle, which is only 5 Å under its outermost atoms, moved by their initial-state shifts to the mean of that element's atoms there.", "binding_energy_eV": {"Zr 3d5/2": {"r²SCAN": 186.1, "HSE06": 186.12, "PBEsol": 185.78}, "O 1s": {"r²SCAN": 534.66, "HSE06": 534.63, "PBEsol": 534.83}}, "standard_deviation_of_those_atoms'_levels_in_r²SCAN_eV": {"Zr": 0.05, "O": 0.22}, "electronic_permittivity_in_the_slab's_middle_in_r²SCAN": 4.9, "change_of_the_vacuum_level_from_the_clean_face's_in_r²SCAN_eV": -0.4}, "lines": [{"line": "Zr 3d5/2", "atom": "Zr1", "which_is": "Zr in Zr(NEtMe)4, bonded to 4 N, and to 2 O of the surface", "atoms_like_it_with_itself": 1, "bond_lengths_ang": {"N": [2.09, 2.19, 2.27, 2.44], "surface O": [2.19, 2.28]}, "height_over_the_clean_face's_outermost_heavy_atom_ang": 1.4, "binding_energy_eV": {"r²SCAN": 185.73, "HSE06": 185.75, "PBEsol": 185.39}, "shifts": [{"from": "the substrate's own line", "eV": {"r²SCAN": -0.38, "HSE06": -0.38, "PBEsol": -0.39}, "initial-state_part_in_r²SCAN_eV": -0.11, "final-state_part_in_r²SCAN_eV": -0.27}, {"from": "free Zr(NEtMe)4's Zr bonded to 4 N", "eV": {"r²SCAN": 0.58, "HSE06": 0.59, "PBEsol": 0.53}, "initial-state_part_in_r²SCAN_eV": 1.62, "final-state_part_in_r²SCAN_eV": -1.04}], "in_r²SCAN": {"bader_charge_without_and_with_the_hole_e": [2.47, 2.37], "species'_gain_of_bader_electrons_with_the_hole": 0.29, "correction_for_the_hole's_images_already_included_eV": 2.82}}, {"line": "N 1s", "atom": "N2", "which_is": "N in Zr(NEtMe)4, bonded to 2 C and Zr, and to Zr of the surface", "atoms_like_it_with_itself": 2, "bond_lengths_ang": {"C": [1.48, 1.5], "Zr": [2.44], "surface Zr": [2.44]}, "height_over_the_clean_face's_outermost_heavy_atom_ang": 1.3, "binding_energy_eV": {"r²SCAN": 402.19, "HSE06": 402.26, "PBEsol": 402.39}, "shifts": [{"from": "free Zr(NEtMe)4's N bonded to 2 C and Zr", "eV": {"r²SCAN": -0.45, "HSE06": -0.4, "PBEsol": -0.44}, "initial-state_part_in_r²SCAN_eV": 0.69, "final-state_part_in_r²SCAN_eV": -1.14}], "in_r²SCAN": {"bader_charge_without_and_with_the_hole_e": [-1.23, -1.18], "species'_gain_of_bader_electrons_with_the_hole": 0.2, "range_of_the_like_atoms'_initial-state_shifts_from_this_one_eV": [0.0, 0.05], "correction_for_the_hole's_images_already_included_eV": 2.76}}, {"line": "C 1s", "atom": "C3", "which_is": "C in Zr(NEtMe)4, bonded to 3 H and N", "atoms_like_it_with_itself": 3, "bond_lengths_ang": {"H": [1.09, 1.09, 1.1], "N": [1.47]}, "height_over_the_clean_face's_outermost_heavy_atom_ang": 1.4, "binding_energy_eV": {"r²SCAN": 289.64, "HSE06": 289.66, "PBEsol": 289.61}, "shifts": [{"from": "free Zr(NEtMe)4's C bonded to 3 H and N (the mean of 4 such atoms, at 290.77 eV in r²SCAN, which lie from 290.72 to 290.89)", "eV": {"r²SCAN": -1.13, "HSE06": -1.14, "PBEsol": -1.14}, "initial-state_part_in_r²SCAN_eV": 0.11, "final-state_part_in_r²SCAN_eV": -1.24}], "in_r²SCAN": {"bader_charge_without_and_with_the_hole_e": [0.23, -0.83], "species'_gain_of_bader_electrons_with_the_hole": 0.15, "range_of_the_like_atoms'_initial-state_shifts_from_this_one_eV": [-0.19, 0.08], "correction_for_the_hole's_images_already_included_eV": 2.75}}, {"line": "C 1s", "atom": "C4", "which_is": "C in Zr(NEtMe)4, bonded to 3 H and N", "atoms_like_it_with_itself": 1, "bond_lengths_ang": {"H": [1.1, 1.1, 1.1], "N": [1.45]}, "height_over_the_clean_face's_outermost_heavy_atom_ang": 3.9, "binding_energy_eV": {"r²SCAN": 290.43, "HSE06": 290.44, "PBEsol": 290.42}, "shifts": [{"from": "free Zr(NEtMe)4's C bonded to 3 H and N (the mean of 4 such atoms, at 290.77 eV in r²SCAN, which lie from 290.72 to 290.89)", "eV": {"r²SCAN": -0.34, "HSE06": -0.36, "PBEsol": -0.33}, "initial-state_part_in_r²SCAN_eV": 0.66, "final-state_part_in_r²SCAN_eV": -1.0}], "in_r²SCAN": {"bader_charge_without_and_with_the_hole_e": [0.39, -0.75], "species'_gain_of_bader_electrons_with_the_hole": 0.17, "correction_for_the_hole's_images_already_included_eV": 3.01}}, {"line": "N 1s", "atom": "N5", "which_is": "N in Zr(NEtMe)4, bonded to 2 C and Zr", "atoms_like_it_with_itself": 2, "bond_lengths_ang": {"C": [1.45, 1.45], "Zr": [2.09]}, "height_over_the_clean_face's_outermost_heavy_atom_ang": 3.5, "binding_energy_eV": {"r²SCAN": 402.15, "HSE06": 402.15, "PBEsol": 402.34}, "shifts": [{"from": "free Zr(NEtMe)4's N bonded to 2 C and Zr", "eV": {"r²SCAN": -0.51, "HSE06": -0.53, "PBEsol": -0.5}, "initial-state_part_in_r²SCAN_eV": 0.42, "final-state_part_in_r²SCAN_eV": -0.93}], "in_r²SCAN": {"bader_charge_without_and_with_the_hole_e": [-1.27, -1.2], "species'_gain_of_bader_electrons_with_the_hole": 0.2, "range_of_the_like_atoms'_initial-state_shifts_from_this_one_eV": [0.0, 0.1], "correction_for_the_hole's_images_already_included_eV": 2.97}}, {"line": "C 1s", "atom": "C6", "which_is": "C in Zr(NEtMe)4, bonded to 2 H, N and C", "atoms_like_it_with_itself": 4, "bond_lengths_ang": {"H": [1.09, 1.11], "N": [1.47], "C": [1.52]}, "height_over_the_clean_face's_outermost_heavy_atom_ang": 1.6, "binding_energy_eV": {"r²SCAN": 289.87, "HSE06": 289.91, "PBEsol": 289.88}, "shifts": [{"from": "free Zr(NEtMe)4's C bonded to 2 H, N and C", "eV": {"r²SCAN": -0.91, "HSE06": -0.91, "PBEsol": -0.92}, "initial-state_part_in_r²SCAN_eV": 0.34, "final-state_part_in_r²SCAN_eV": -1.25}], "in_r²SCAN": {"bader_charge_without_and_with_the_hole_e": [0.41, -0.73], "species'_gain_of_bader_electrons_with_the_hole": 0.15, "range_of_the_like_atoms'_initial-state_shifts_from_this_one_eV": [-0.19, 0.14], "correction_for_the_hole's_images_already_included_eV": 2.77}}, {"line": "C 1s", "atom": "C7", "which_is": "C in Zr(NEtMe)4, bonded to 3 H and C", "atoms_like_it_with_itself": 4, "bond_lengths_ang": {"H": [1.08, 1.09, 1.09], "C": [1.52]}, "height_over_the_clean_face's_outermost_heavy_atom_ang": 2.6, "binding_energy_eV": {"r²SCAN": 289.37, "HSE06": 289.38, "PBEsol": 289.39}, "shifts": [{"from": "free Zr(NEtMe)4's C bonded to 3 H and C", "eV": {"r²SCAN": -0.72, "HSE06": -0.72, "PBEsol": -0.7}, "initial-state_part_in_r²SCAN_eV": 0.31, "final-state_part_in_r²SCAN_eV": -1.03}], "in_r²SCAN": {"bader_charge_without_and_with_the_hole_e": [0.08, -1.09], "species'_gain_of_bader_electrons_with_the_hole": 0.13, "range_of_the_like_atoms'_initial-state_shifts_from_this_one_eV": [-0.02, 0.14], "correction_for_the_hole's_images_already_included_eV": 2.87}}, {"line": "Zr 3d5/2", "atom": "Zr8", "which_is": "surface Zr bonded to 6 O, and to N of the species", "atoms_like_it_with_itself": 2, "bond_lengths_ang": {"O": [2.07, 2.1, 2.12, 2.19, 2.21, 2.3], "species N": [2.47]}, "height_over_the_clean_face's_outermost_heavy_atom_ang": -1.4, "binding_energy_eV": {"r²SCAN": 186.02, "HSE06": 186.05, "PBEsol": 185.69}, "shifts": [{"from": "the substrate's own line", "eV": {"r²SCAN": -0.09, "HSE06": -0.07, "PBEsol": -0.09}, "initial-state_part_in_r²SCAN_eV": -0.02, "final-state_part_in_r²SCAN_eV": -0.07}], "in_r²SCAN": {"bader_charge_without_and_with_the_hole_e": [2.65, 2.67], "range_of_the_like_atoms'_initial-state_shifts_from_this_one_eV": [0.0, 0.33], "correction_for_the_hole's_images_already_included_eV": 2.54}}, {"line": "O 1s", "atom": "O9", "which_is": "surface O bonded to 3 Zr, and to Zr of the species", "atoms_like_it_with_itself": 1, "bond_lengths_ang": {"Zr": [2.19, 2.29, 2.31], "species Zr": [2.28]}, "height_over_the_clean_face's_outermost_heavy_atom_ang": -0.8, "binding_energy_eV": {"r²SCAN": 534.55, "HSE06": 534.58, "PBEsol": 534.71}, "shifts": [{"from": "the substrate's own line", "eV": {"r²SCAN": -0.11, "HSE06": -0.05, "PBEsol": -0.12}, "initial-state_part_in_r²SCAN_eV": 0.03, "final-state_part_in_r²SCAN_eV": -0.14}], "in_r²SCAN": {"bader_charge_without_and_with_the_hole_e": [-1.36, -0.84], "correction_for_the_hole's_images_already_included_eV": 2.6}}, {"line": "O 1s", "atom": "O10", "which_is": "surface O bonded to H and Zr, and to Zr of the species", "atoms_like_it_with_itself": 1, "bond_lengths_ang": {"H": [0.96], "Zr": [2.17], "species Zr": [2.19]}, "height_over_the_clean_face's_outermost_heavy_atom_ang": 0.3, "binding_energy_eV": {"r²SCAN": 536.3, "HSE06": 536.3, "PBEsol": 536.32}, "shifts": [{"from": "the substrate's own line", "eV": {"r²SCAN": 1.64, "HSE06": 1.66, "PBEsol": 1.49}, "initial-state_part_in_r²SCAN_eV": 0.77, "final-state_part_in_r²SCAN_eV": 0.87}], "in_r²SCAN": {"bader_charge_without_and_with_the_hole_e": [-1.29, -0.83], "correction_for_the_hole's_images_already_included_eV": 2.67}}], "agreement_of_the_functionals": {"shifts_whose_sign_they_agree_on": 9, "shifts_whose_sign_they_disagree_on": 0, "other_shifts_within_0.1_eV_of_zero_in_one_or_more": 2, "their_mean_span": "0.04 eV, or 7% of the shifts' mean size"}, "clean_face's_top_atoms'_binding_energies_in_r²SCAN_eV": ["O bonded to H and 2 Zr, 0.0 Å deep: 535.68", "O bonded to H and 2 Zr, 0.3 Å deep: 536.22", "Zr bonded to 7 O, 1.2 Å deep: 186.55", "O bonded to 3 Zr, 1.2 Å deep: 534.07", "Zr bonded to 6 O, 1.7 Å deep: 185.88", "O bonded to 4 Zr, 2.6 Å deep: 534.58", "Zr bonded to 7 O, 2.0 Å deep: 186.24", "O bonded to 3 Zr, 1.8 Å deep: 534.34", "O bonded to 3 Zr, 2.8 Å deep: 534.17"], "structure": {"about": "In Å, with z along the outward normal. The atoms with lines are numbered, and the rest of the species and the slab's nearest atoms follow.", "cell_ang": [[11.97, 0.0, 0.0], [-4.981, 11.115, 0.0], [0.0, 0.0, 27.0]], "atoms": ["Zr1 0.00 0.00 0.00", "N2 1.23 2.11 -0.16", "C3 2.43 -1.60 -0.07", "C4 -0.54 1.07 2.44", "N5 0.36 0.00 2.06", "C6 0.76 -3.30 0.13", "C7 3.38 1.30 1.16", "Zr8 1.05 -1.96 -2.88", "O9 0.54 0.06 -2.21", "O10 -1.30 1.32 -1.16", "C -2.76 -1.78 2.59", "C -2.06 -2.01 1.25", "N -1.99 -0.86 0.32", "C -3.29 -0.21 0.29", "H -2.32 -0.95 3.14", "H -3.83 -1.60 2.47", "H -2.65 -2.68 3.20", "H -2.58 -2.85 0.75", "H -1.05 -2.34 1.45", "H -3.37 0.47 -0.55", "H -4.10 -0.94 0.17", "H -3.51 0.34 1.21", "C 0.40 -1.06 4.33", "C 1.17 -0.42 3.18", "H -0.18 -1.92 4.00", "H -0.29 -0.36 4.80", "H 1.10 -1.40 5.10", "H 1.73 0.44 3.58", "H 1.92 -1.13 2.82", "H -1.31 0.76 3.16", "H -1.11 1.47 1.58", "H 0.00 1.93 2.87", "C 1.12 -3.56 1.59", "N 1.06 -1.96 -0.42", "H 0.66 -2.84 2.26", "H 2.19 -3.55 1.76", "H 0.76 -4.56 1.86", "H 1.34 -4.03 -0.46", "H -0.29 -3.52 -0.05", "H 2.72 -0.68 -0.58", "H 3.13 -2.39 -0.38", "H 2.58 -1.45 1.01", "C 2.47 2.40 0.64", "C 0.38 3.27 0.20", "H 3.94 0.75 0.40", "H 2.83 0.58 1.75", "H 4.12 1.78 1.81", "H 3.06 3.15 0.08", "H 2.15 2.93 1.54", "H 0.89 4.21 -0.03", "H 0.17 3.29 1.28", "H -0.56 3.28 -0.34", "H -2.00 1.89 -0.83", "H 3.86 1.66 -1.24", "H -2.58 -2.00 -1.18", "O -0.23 -3.54 -2.47", "O 3.04 -1.35 -3.14", "O 1.03 -2.34 -4.97", "H 4.82 -1.30 -1.08", "Zr -1.50 0.54 -3.17", "O 2.31 -3.76 -2.62", "O 3.34 1.07 -1.80", "Zr 1.54 2.08 -2.58", "O -1.02 -1.43 -3.73", "O -3.43 -0.05 -2.81", "H -1.72 -5.07 -1.06", "O 5.22 -2.09 -1.46", "O 0.46 3.92 -2.42", "H 3.01 -5.76 -1.21", "O -3.10 -2.61 -1.76", "Zr 0.76 -5.41 -2.72", "O -2.65 2.36 -3.26", "O -0.21 2.05 -3.96", "O 2.98 3.67 -2.62", "O 2.50 -6.40 -1.72", "O -1.24 -5.82 -1.44"]}, "run_times": ["the ground state of a slab in VASP, in PBEsol and then r²SCAN and then HSE06, with its answer to a field (175 atoms): 5,567 s on 16 vCPUs (Intel Xeon).", "a core hole of a slab in VASP, in PBEsol and then r²SCAN and then HSE06, 10 runs (175 atoms): 2,201 to 3,630 s each on 16 vCPUs (AMD EPYC, Intel Xeon)."]}